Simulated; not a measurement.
{"formula": "MgMoO4", "space_group": "Cmcm", "property": "dielectric response", "method": {"name": "r²SCAN perturbation theory, at 0 K", "program": "dft", "known_error": "In our tests against measurements, in r²SCAN, electronic permittivities under 5, in transition metals' compounds, were typically 10% off (4 crystals), and static ones under 20 were 4% off (85, mostly measured at room temperature)."}, "notes": ["The indices and the reflectance, at normal incidence, hold well below the gap and above the vibrations, and the polarisability is by Clausius and Mossotti's relation. A single permittivity is a mean over directions, and the single index and the reflectance follow from the mean electronic permittivity. The principal indices are listed lowest first, and the birefringence is their spread.", "Tensors have x along a and y in the plane of a and b, and a Born tensor is that of the atom at its site's listed position, with a row for each direction of the field. An element's sites are numbered in the structure's order.", "The listed frequencies are harmonic, at Γ and transverse, with each degenerate set given once. Stability away from Γ wasn't calculated.", "The remaining notes are on the crystal's structure and ground state.", "In a wide-gap oxide of Ti, V, Nb, Ta, Mo or W, the gap in r²SCAN is typically 0 to 15% below the measured edge of absorption, by our tests."], "caution": "The crystal's structure or ground state is in some doubt; see the notes after the results.", "values": {"static_permittivity": 6.88, "electronic_permittivity": 3.23, "ionic_permittivity": 3.65, "refractive_index": 1.8, "principal_refractive_indices": [1.779, 1.798, 1.818], "birefringence": 0.039, "reflectance_below_the_gap": 0.081, "electronic_polarisability_Å3_per_formula_unit": 8.0, "static_permittivity_tensor": [[8.43, 0, 0], [0, 6.38, 0], [0, 0, 5.85]], "electronic_permittivity_tensor": [[3.3, 0, 0], [0, 3.23, 0], [0, 0, 3.17]], "born_charges_e": [{"site": "Mg", "mean": 2.55, "tensor": [[2.89, 0, 0], [0, 2.62, -0.79], [0, 0.62, 2.14]]}, {"site": "Mo", "mean": 3.8, "tensor": [[3.84, 0, 0], [0, 3.81, 0], [0, 0, 3.76]]}, {"site": "O1", "mean": -1.43, "tensor": [[-0.77, 0, 0], [0, -1.67, -0.77], [0, -1.12, -1.83]]}, {"site": "O2", "mean": -1.75, "tensor": [[-2.59, 0.99, 0], [1.0, -1.54, 0], [0, 0, -1.12]]}], "infrared_active_frequencies_cm-1": [172, 202, 221, 298, 304, 315, 351, 359, 387, 395, 414, 773, 828, 891, 971], "permittivity_that_each_adds": [0.15, 0.2, 0.06, 0.25, 0.27, 0.93, 0.19, 0.37, 0.13, 0.04, 0.33, 0.33, 0.17, 0.19, 0.05], "other_optical_frequencies_cm-1": [113, 138, 158, 186, 208, 236, 243, 284, 355, 360, 374, 381, 381, 394, 749, 814, 931, 962], "highest_polar_longitudinal_frequency_cm-1": 1010}, "measured": ["Measured on MgMoO4 (C2/m): refractive index 1.83 (powder, at 589 nm, middle principal value, grain immersion in white light).", "Measured on MgMoO4 (C2/m): static permittivity 7 (polycrystal, microwave measurement).", "Measured on MgMoO4 (C2/m): static permittivity 7.07 (ceramic, microwave frequency)."], "structure": {"cell": {"a": 5.738, "b": 8.616, "c": 6.351}, "sites": [["Mg", "4a", 0, 0, 0], ["Mo", "4c", 0, 0.3562, 0.25], ["O", "8f", 0, 0.2376, 0.0296], ["O", "8g", 0.2421, 0.9763, 0.25]], "relaxed_in": "r²SCAN", "starting_structure": "a calculated one from the Open Quantum Materials Database"}, "ground_state": {"method": "r²SCAN", "program": "dft", "energy_above_hull_meV_per_atom": 8, "magnetic_order": "none"}, "notes_on_the_results": {"notes": ["Of the 3.65 that the ions add to the mean permittivity, 0.93 comes from the vibration at 315 cm⁻¹ (kinetic energy 60% O and 38% Mg), 0.37 from that at 359 cm⁻¹ (56% Mg and 44% O) and 0.33 from that at 414 cm⁻¹ (71% O and 29% Mg). The lowest vibration that adds 0.1 or more is at 172 cm⁻¹ (64% O and 34% Mg), and adds 0.15. The polar vibrations' mean frequency, weighted by what each adds and taken over inverse squares, is 324 cm⁻¹.", "The lowest optical vibration's kinetic energy is 60% Mo and 40% O, and the highest one's 94% O.", "The structure's symmetry forbids piezoelectricity.", "The remaining notes are on the crystal's structure and ground state.", "The crystal lies 8 meV per atom above another structure of this formula, a measured one (COD 2300504) in space group C2/m."]}, "run_times": {"this_property": ["r²SCAN DFPT Γ-point phonons, permittivity and Born charges with their ground state (12 atoms, 60 k-points, further k-points of its own for the field's response): 21 s on 16 vCPUs (AMD EPYC)."]}}